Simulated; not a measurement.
{"material": "amorphous Lu₀.₇Si₀.₃O₁.₆₅ on GaN", "family": "amorphous insulators on GaN and silicon carbide", "design": {"channel": "GaN", "host": "Lu", "guest": "Si", "share": 0.3, "nitrogen": 0}, "what": "one cell of amorphous Lu₀.₇Si₀.₃O₁.₆₅", "formula": "Lu28O66Si12", "method": "Quenched from the melt with the learned potential PET-MAD, which also gave the vibrations, and relaxed with its cell in r²SCAN (our DFT code). The gap with vibrations is from one snapshot, so its difference from the gap at rest is noisy. A gap is at Γ. It passes over one filled level for every 20 anions, and up to as many empty ones that are spread over fewer than ten atoms. The optical permittivity is from r²SCAN in VASP.", "check_against_measurements": {"summary": "Barriers for holes were compared with 18 photoemission values from three groups, mostly of simple oxides on GaN. A change of insulator within one group's values was 0.63 eV off, against 1.03 eV for predicting no change, but among the metal oxides alone it was hardly better than predicting no change. Barriers for electrons failed the same check (1.6 eV off, no better than no change), and oxynitrides, the interface's own dipole and the other properties are unchecked.", "properties": {"barrier for holes": {"bar": "missed, with an error in a change of 0.63 eV, where 0.5 was allowed and predicting no change gives 1.03", "least_change_taken_as_resolved": "0.65 eV"}}, "failed": {"barrier for electrons": "an error in a change of 1.63 eV, against a bar of 0.50 and 1.60 for predicting no change"}}, "known_limit": "Against 12 measured cases on GaN and SiC, ten of this method's conduction edges were within about 0.8 eV, as often high as low. MgO's was about 3 eV too low, and that of an oxide of Al and Ti 1.5 eV too high. So a change in the barrier for electrons between insulators was no better than predicting none.", "caveats": ["By our own rule, a cell is partly crystallised if its cations' strongest Bragg peak is over half a perfect crystal's. Glassy ones have 0.15 to 0.4 of it, and some lie between.", "The hybrid's gaps of these glasses can miss those of real films by about 2 eV either way. Silica's is 9.9 eV against a measured 8.9 (Afanas'ev and Stesmans, 2000), and MgO's barriers on GaN are 2.3 eV for holes and 0.1 for electrons, against a measured 1.2 and 2.8 (Supardan and colleagues, 2019)."], "quench_ps": 13.8, "partly_crystallised": false, "density_g_cm3": 7.226, "optical_permittivity_zz": 3.223, "gap_ev": {"r2scan": 4.387, "hse06": 5.614, "dielectric_dependent_pbe0": 6.93, "dielectric_dependent_pbe0_with_vibrations": 6.588}, "cations": {"Lu": {"anions_around": 6.607, "median_bond_angstrom": 2.259}, "Si": {"anions_around": 4.0, "median_bond_angstrom": 1.626}}, "largest_force_left_ev_angstrom": 0.017, "structure_from_learned_potential": {"lattice_angstrom": [[11.276, 0.0, 0.0], [0.0, 11.276, 0.0], [0.0, 0.0, 11.276]], "sites_fractional": [["Lu", 0.3145, 0.4456, 0.9255], ["O", 0.1792, 0.4476, 0.6266], ["O", 0.4379, 0.6042, 0.9215], ["Lu", 0.7263, 0.2962, 0.0355], ["Si", 0.6138, 0.1963, 0.561], ["O", 0.008, 0.6125, 0.5019], ["O", 0.396, 0.9152, 0.3188], ["Si", 0.102, 0.6477, 0.9793], ["O", 0.1067, 0.5238, 0.3094], ["O", 0.1623, 0.9846, 0.3524], ["O", 0.6401, 0.2386, 0.6929], ["O", 0.8913, 0.9778, 0.6615], ["O", 0.2669, 0.3857, 0.1764], ["O", 0.8296, 0.7062, 0.3822], ["Si", 0.7071, 0.0476, 0.9677], ["Lu", 0.9939, 0.26, 0.9069], ["Si", 0.491, 0.6487, 0.5071], ["O", 0.9154, 0.7788, 0.1411], ["Lu", 0.4104, 0.102, 0.4286], ["Lu", 0.3622, 0.3948, 0.5842], ["O", 0.2841, 0.3984, 0.4018], ["Lu", 0.7957, 0.5387, 0.4861], ["Lu", 0.0846, 0.4254, 0.4663], ["Si", 0.2459, 0.3075, 0.2973], ["O", 0.6906, 0.8603, 0.623], ["O", 0.3992, 0.0182, 0.1001], ["O", 0.3184, 0.2112, 0.5667], ["Lu", 0.2811, 0.577, 0.2602], ["O", 0.3879, 0.2865, 0.9797], ["O", 0.5941, 0.1432, 0.9937], ["O", 0.0904, 0.0499, 0.5638], ["O", 0.529, 0.275, 0.4777], ["Lu", 0.1964, 0.8098, 0.7931], ["Lu", 0.6821, 0.2684, 0.3225], ["O", 0.9186, 0.3947, 0.7944], ["Si", 0.8754, 0.5314, 0.0525], ["O", 0.1671, 0.5757, 0.0817], ["O", 0.0471, 0.9732, 0.1147], ["O", 0.7017, 0.6961, 0.8488], ["Lu", 0.0038, 0.6854, 0.2958], ["Lu", 0.9817, 0.1328, 0.2184], ["O", 0.1351, 0.3906, 0.8951], ["Lu", 0.3001, 0.8178, 0.4526], ["Lu", 0.4588, 0.9544, 0.935], ["Lu", 0.0607, 0.5014, 0.7601], ["Si", 0.0525, 0.9796, 0.4415], ["O", 0.5569, 0.117, 0.2821], ["Lu", 0.2492, 0.9121, 0.1841], ["O", 0.8803, 0.8809, 0.9413], ["O", 0.9086, 0.3885, 0.5118], ["Si", 0.4298, 0.6967, 0.0319], ["Lu", 0.6136, 0.5331, 0.2008], ["Lu", 0.5115, 0.2534, 0.84], ["O", 0.1941, 0.7516, 0.2859], ["Lu", 0.82, 0.321, 0.6634], ["O", 0.4113, 0.3982, 0.7694], ["O", 0.9861, 0.1808, 0.7295], ["O", 0.1743, 0.6281, 0.8561], ["O", 0.0908, 0.7928, 0.9812], ["O", 0.0205, 0.8381, 0.474], ["O", 0.3176, 0.787, 0.0445], ["O", 0.8168, 0.2188, 0.2045], ["O", 0.7298, 0.4896, 0.6508], ["O", 0.1016, 0.2818, 0.3131], ["O", 0.4954, 0.5435, 0.6011], ["O", 0.4326, 0.083, 0.7875], ["O", 0.7052, 0.9642, 0.0867], ["O", 0.3459, 0.972, 0.5611], ["O", 0.6782, 0.8942, 0.3685], ["Lu", 0.6009, 0.5392, 0.787], ["O", 0.6193, 0.6652, 0.4378], ["O", 0.1825, 0.7524, 0.6078], ["Si", 0.6997, 0.7542, 0.352], ["Si", 0.0116, 0.0477, 0.6894], ["O", 0.3846, 0.6354, 0.4098], ["O", 0.4407, 0.6091, 0.1502], ["O", 0.6555, 0.9616, 0.8609], ["O", 0.4555, 0.7733, 0.565], ["O", 0.8947, 0.3912, 0.0268], ["O", 0.5371, 0.797, 0.0289], ["O", 0.6556, 0.7311, 0.2176], ["O", 0.9641, 0.6006, 0.9565], ["O", 0.5724, 0.0581, 0.5482], ["O", 0.746, 0.1887, 0.4989], ["Lu", 0.7287, 0.7708, 0.0282], ["Lu", 0.5132, 0.9179, 0.6668], ["O", 0.9305, 0.032, 0.3894], ["O", 0.5879, 0.3446, 0.1645], ["O", 0.6411, 0.3866, 0.8931], ["O", 0.7377, 0.5684, 0.0566], ["Lu", 0.7675, 0.9899, 0.5076], ["O", 0.7028, 0.457, 0.3453], ["Lu", 0.5581, 0.9407, 0.2175], ["Lu", 0.8079, 0.825, 0.7621], ["Si", 0.0429, 0.7319, 0.5744], ["Lu", 0.2746, 0.0833, 0.6858], ["O", 0.9729, 0.7303, 0.6997], ["O", 0.1145, 0.9861, 0.7738], ["O", 0.815, 0.1419, 0.9468], ["O", 0.3688, 0.8631, 0.7982], ["Lu", 0.072, 0.4065, 0.1473], ["O", 0.0596, 0.2288, 0.0816], ["O", 0.3209, 0.1883, 0.2832], ["Si", 0.9782, 0.8672, 0.0467], ["Lu", 0.4468, 0.206, 0.1341], ["O", 0.9308, 0.5434, 0.1829]]}, "structure_after_r2scan": {"lattice_angstrom": [[11.062, -0.198, -0.017], [-0.198, 11.44, -0.115], [-0.017, -0.115, 11.43]], "sites_fractional": [["Lu", 0.312, 0.4381, 0.9426], ["O", 0.184, 0.4413, 0.6194], ["O", 0.4271, 0.6076, 0.9253], ["Lu", 0.7347, 0.2962, 0.033], ["Si", 0.6026, 0.2008, 0.5501], ["O", 0.0058, 0.6211, 0.48], ["O", 0.3857, 0.9251, 0.3222], ["Si", 0.09, 0.641, 0.9652], ["O", 0.1094, 0.5344, 0.3007], ["O", 0.147, 0.0144, 0.3372], ["O", 0.6071, 0.2497, 0.6808], ["O", 0.8845, 0.0004, 0.6763], ["O", 0.2649, 0.4009, 0.1795], ["O", 0.8291, 0.7242, 0.3929], ["Si", 0.7159, 0.0471, 0.974], ["Lu", 0.0103, 0.2352, 0.9131], ["Si", 0.4787, 0.6509, 0.4968], ["O", 0.9216, 0.7834, 0.1373], ["Lu", 0.3971, 0.1015, 0.4231], ["Lu", 0.3643, 0.3901, 0.5885], ["O", 0.2866, 0.3984, 0.4099], ["Lu", 0.8021, 0.5594, 0.504], ["Lu", 0.0876, 0.4405, 0.4606], ["Si", 0.2495, 0.3207, 0.2962], ["O", 0.6815, 0.8723, 0.6255], ["O", 0.4007, 0.0111, 0.0972], ["O", 0.3277, 0.2063, 0.5728], ["Lu", 0.2776, 0.6039, 0.2327], ["O", 0.3933, 0.2849, 0.9885], ["O", 0.601, 0.1419, 0.9921], ["O", 0.0839, 0.0577, 0.5613], ["O", 0.5267, 0.2736, 0.4592], ["Lu", 0.2149, 0.7836, 0.777], ["Lu", 0.6947, 0.2711, 0.3232], ["O", 0.9188, 0.3392, 0.7942], ["Si", 0.8683, 0.532, 0.051], ["O", 0.155, 0.5624, 0.0602], ["O", 0.061, 0.9736, 0.1029], ["O", 0.694, 0.7025, 0.8552], ["Lu", 0.9968, 0.6897, 0.292], ["Lu", 0.9965, 0.1312, 0.2202], ["O", 0.1445, 0.3733, 0.8808], ["Lu", 0.2876, 0.8162, 0.4511], ["Lu", 0.4737, 0.9568, 0.9326], ["Lu", 0.0565, 0.4618, 0.7479], ["Si", 0.0488, 0.9887, 0.4378], ["O", 0.5622, 0.1161, 0.2782], ["Lu", 0.2446, 0.9137, 0.1839], ["O", 0.8871, 0.877, 0.9394], ["O", 0.9218, 0.4206, 0.5616], ["Si", 0.4375, 0.6881, 0.0441], ["Lu", 0.6287, 0.531, 0.2169], ["Lu", 0.5073, 0.2538, 0.8427], ["O", 0.1806, 0.7651, 0.286], ["Lu", 0.7847, 0.3445, 0.6766], ["O", 0.4161, 0.4044, 0.7807], ["O", 0.0812, 0.1378, 0.7691], ["O", 0.1471, 0.6159, 0.8374], ["O", 0.1017, 0.785, 0.9786], ["O", 0.0446, 0.8475, 0.4701], ["O", 0.3185, 0.7516, 0.0953], ["O", 0.8351, 0.2283, 0.2087], ["O", 0.7182, 0.5125, 0.6634], ["O", 0.1002, 0.2919, 0.3153], ["O", 0.4808, 0.548, 0.5882], ["O", 0.4285, 0.0784, 0.7915], ["O", 0.706, 0.9649, 0.0889], ["O", 0.3301, 0.9693, 0.5617], ["O", 0.6678, 0.8968, 0.3749], ["Lu", 0.5898, 0.5427, 0.8005], ["O", 0.6131, 0.665, 0.4321], ["O", 0.1777, 0.7299, 0.6012], ["Si", 0.6966, 0.761, 0.3557], ["Si", 0.0259, 0.0276, 0.6929], ["O", 0.3759, 0.6457, 0.3936], ["O", 0.4604, 0.5895, 0.1459], ["O", 0.665, 0.964, 0.8649], ["O", 0.4453, 0.773, 0.5589], ["O", 0.9014, 0.3968, 0.0239], ["O", 0.5356, 0.7982, 0.0363], ["O", 0.6648, 0.7306, 0.2201], ["O", 0.9444, 0.6086, 0.9543], ["O", 0.5634, 0.0623, 0.5394], ["O", 0.7457, 0.2014, 0.5087], ["Lu", 0.7325, 0.7702, 0.0317], ["Lu", 0.5004, 0.9208, 0.6594], ["O", 0.9181, 0.0269, 0.3933], ["O", 0.6038, 0.3431, 0.1682], ["O", 0.6569, 0.3797, 0.8805], ["O", 0.7273, 0.5625, 0.0542], ["Lu", 0.7611, 0.0005, 0.5143], ["O", 0.7239, 0.4571, 0.3622], ["Lu", 0.5558, 0.9406, 0.2205], ["Lu", 0.7985, 0.8319, 0.7626], ["Si", 0.0358, 0.7356, 0.563], ["Lu", 0.2668, 0.0885, 0.6896], ["O", 0.9356, 0.7376, 0.6631], ["O", 0.1133, 0.9273, 0.7401], ["O", 0.8293, 0.1386, 0.9588], ["O", 0.3888, 0.8476, 0.8056], ["Lu", 0.06, 0.4084, 0.1564], ["O", 0.0699, 0.2313, 0.0884], ["O", 0.323, 0.2022, 0.2785], ["Si", 0.9892, 0.8636, 0.0399], ["Lu", 0.4546, 0.2, 0.1365], ["O", 0.9186, 0.5485, 0.1824]]}, "run_times": ["r²SCAN and HSE06 on the channel's crystal in our DFT code (4 atoms): 11 s on 16 vCPUs (Intel Xeon).", "melt, quench and vibrations of the glass with PET-MAD, 6 runs (106 atoms): 915 to 2,769 s each on 4 vCPUs (AMD EPYC, Intel Xeon).", "r²SCAN relaxation of the glass in our DFT code, 6 runs (106 atoms): 252 to 762 s each on 16 vCPUs (AMD EPYC, Intel Xeon).", "levels of the glass in our DFT code, once with HSE06 and twice with dielectric-dependent PBE0, 6 runs (106 atoms): 599 to 794 s each on 16 vCPUs (Intel Xeon).", "melt and quench of the insulator on the channel with PET-MAD, 10 runs (283 atoms): 1,210 to 1,611 s each on 16 vCPUs (AMD EPYC).", "r²SCAN relaxation of the stack in our DFT code, 10 runs (373 atoms): 487 to 1,482 s each on 16 vCPUs (AMD EPYC, Intel Xeon)."]}